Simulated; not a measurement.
{"formula": "SrMgIn3", "space_group": "I-4m2", "property": "surface energy and work function", "of": {"face": "(0 0 1)", "terminations": ["Sr, with In at 1.41 Å beneath it as cut", "In, with MgIn at 1.76 Å beneath it as cut"]}, "method": {"name": "r²SCAN on a slab", "program": "dft", "known_error": "In our r²SCAN tests, work functions were 0.2 eV too low on average and up to 0.7 (37 faces of 16 crystals), and five elements' mean surface energies within 21% of measurement; compounds' are untested."}, "notes": ["The surface stress is rough: in our test on one face of a metal, it went from 0.8 to 1.9 N/m with the mesh and the thickness.", "The cut breaks 27.2 Sr–In (3.61 to 3.95 Å), 9.1 Sr–Mg (3.95 Å) and 4.5 In–In (2.81 Å) bonds per nm², for the two new faces together.", "The slab's two sides differ, so its energy and stress are their means, and any pair of numbers is in the order of the terminations.", "The slab is bare and stoichiometric. A learned potential (PET-OMat) chose its cut and starting positions, from which r²SCAN relaxed it, with its middle held. A reconstruction may have been missed, and no other thickness was tried."], "caution": "The crystal's structure or ground state is in some doubt; see the notes after the results.", "structure": {"cell": {"a": 4.697, "c": 12.68}, "sites": [["Sr", "2a", 0, 0, 0], ["Mg", "2c", 0, 0.5, 0.25], ["In", "2d", 0, 0.5, 0.75], ["In", "4e", 0, 0, 0.389]], "relaxed_in": "r²SCAN", "starting_structure": "a calculated one from the Materials Project", "slab": {"atoms": 10, "thickness_A": 12.7, "surface_cell": {"a": 4.7, "b": 4.7, "gamma": 90.0}}}, "values": {"mean_surface_energy_J_per_m2": 0.83, "work_function_eV": [2.47, 4.23], "mean_tensile_surface_stress_averaged_over_directions_N_per_m": 0.3, "outer_atoms_move_out_from_slab_middle_A": [{"Sr": -0.44}, {"In": 0.11}]}, "ground_state": {"method": "r²SCAN", "program": "dft", "energy_above_hull_meV_per_atom": 0, "magnetic_order": "none"}, "notes_on_the_results": {"notes": ["Another cut of this face gives 0.8 J/m², as the mean of its two sides.", "Another cut of this face gives 0.81 J/m².", "The remaining notes are on the crystal's structure and ground state.", "Learned potentials relaxed some other structures of this formula and put them higher, and DFT didn't calculate them, so one may still be lower."]}, "run_times": {"this_property": ["The learned potential PET-OMat, first guess at the structure, which DFT may not use (5 atoms): 12 s on 4 vCPUs (AMD EPYC).", "The learned potential PET-OMat, screening and relaxations of candidate slabs, 4 runs (at most 112 atoms): from 37 s (1 face) to 2.1 min (12 faces) on 16 vCPUs, summing to 4.4 min.", "r²SCAN relaxation in a fixed cell, 6 runs (cell with vacuum): from 17 s (10 atoms, 64 k-points, 5 steps) to 79 s (40 atoms, 24 k-points, 5 steps) on 16 vCPUs (AMD EPYC), summing to 4.4 min.", "r²SCAN single point, 8 runs: from 20 s (10 atoms, 720 k-points) to 1.7 min (40 atoms, 48 k-points, cell with vacuum) on 16 vCPUs (AMD EPYC), summing to 6.8 min.", "r²SCAN single point, 4 runs: from 40 s (10 atoms, 144 k-points, cell with vacuum) to 94 s (5 atoms, 1,656 k-points) on 4 vCPUs (AMD EPYC), summing to 4.3 min.", "Together these used 4.5 vCPU-hours.", "These runs were for 6 cuts of its faces together."]}}